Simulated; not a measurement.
{"molecule": "Ru(allyl)(CO)", "what": "The cross section and rate for the ionisation of (allyl)(carbonyl)ruthenium by electrons, with its polarisability, in the gas", "formula": "C4H5ORu", "ligands": {"allyl": "allyl", "CO": "carbonyl"}, "about": "Each species is calculated as one molecule in vacuum, in its lowest form found. Molecules are chosen to fill series, and some have never been made.", "series": ["The ions of M(allyl)(CO), in the gas", "The ions of Ru(CO)X, in the gas", "The ions of Ru(allyl)ₙ(CO), in the gas", "The ions of Ru(allyl)(CO)ₙ, in the gas"], "method": {"structure": "The lowest form found of the neutral, a doublet, from starts that the learned potential OrbMol-v2 proposed. It was relaxed in ωB97X-D3(BJ), in PySCF.", "cross_section": "The binary-encounter-Bethe (BEB) model of Kim and Rudd (Phys. Rev. A 50, 3954), a formula with no fitted constant, on the binding and kinetic energies of Hartree–Fock orbitals from PySCF 2.15.1. Those are in def2-TZVP. The level with the largest share (67%) of the orbital that ωB97X-D3(BJ)'s ion lacks is moved to ωB97M-V's vertical ionisation energy, as is any that lies above that, and the others keep Hartree–Fock's energies, which are often too deep. The rates depend strongly on those levels, so they're rougher than the peak. It's the total over all the ions that a collision gives, but leaves out excitation followed by autoionisation. Orbitals of like energies are listed together. Atoms beyond Ne have that basis uncontracted, and SBKJC core potentials, after Huo and Kim (Chem. Phys. Lett. 319, 576). Ionisation from those cores is left out.", "on_G₀W₀'s_levels": "The same sum, on ωB97X-D3(BJ)'s orbitals in that basis, with their binding energies from PySCF's G₀W₀ (density-fitted, by analytic continuation), and with no level moved. Each estimates a band of the photoelectron spectrum, without spin–orbit coupling, though beyond about 20 eV a real band often breaks up into satellites. Levels that DFT puts deeper than 40 eV only keep DFT's energies, and are marked so. A level's make-up is Löwdin's, in the free atoms' orbitals. Each spin has levels of its own, which only roughly stand for the ion's multiplets.", "dipole_and_polarisability": "ωB97M-V without its VV10 term, in PySCF, with all electrons in x2c-TZVPPall and diffuse functions. The polarisability is the electronic part alone, from the dipole in small static fields."}, "checks_against_measurements": ["On 1 measured peak cross section of a transition metal's compound, BEB on Hartree–Fock's levels is off by 0.30 Å² (2.0%), but that is too few to judge. BEB on G₀W₀'s levels is off by 9.7%.", "The rates, and the cross sections away from the peak, aren't checked.", "On 23 measured first photoelectron bands of transition metals' compounds (mostly closed shells), G₀W₀ is off by a mean of 0.25 eV (2.6%) and at most 0.7 eV, which passes the limit of 5% that was set beforehand. Their deeper levels aren't checked.", "On 16 measured polarisabilities (of hydrides, halides, three metallocenes and OsO4), ωB97M-V is off by a mean of 0.31 Å³ (3.6%), which passes the limit of 6% that was set beforehand, as do its trends. It had no case like this one, so this counts as unchecked."], "vertical_ionisation_energy_eV": {"ωB97M-V": 7.55, "PBE0-D3(BJ)": 7.58, "r²SCAN-D4": 7.68, "B2GP-PLYP-D3(BJ)": 7.76, "CCSD(T)": 7.64}, "Hartree–Fock_orbitals_[binding_eV,kinetic_eV,electrons]": [[8.7, 47.7, 1], [8.9, 40.8, 1], [9.2, 58.7, 1, "moved to the ionisation energy"], [9.4, 59.4, 1], [9.6, 53.9, 1], [9.9, 51.0, 1], [10.2, 63.2, 2], [10.7, 60.1, 1], [11.9, 31.8, 1], [11.9, 37.0, 1], [14.3, 32.0, 3], [14.7, 31.6, 1], [16.0, 32.1, 2], [16.6, 51.5, 4], [17.0, 50.1, 2], [17.9, 28.8, 2], [20.8, 34.5, 2], [21.2, 66.3, 2], [24.8, 37.9, 2], [29.3, 40.0, 2], [40.1, 77.2, 2], [57.3, 59.9, 2], [58.2, 59.0, 1], [60.0, 59.4, 3], [85.1, 37.1, 1], [87.0, 36.9, 1], [306.4, 436.0, 8], [561.1, 794.4, 2]], "BEB_cross_section_Å²": {"8 eV": 0.0364, "10 eV": 0.43, "12 eV": 1.4, "15 eV": 3.07, "20 eV": 6.17, "30 eV": 10.9, "50 eV": 14.9, "70 eV": 15.9, "100 eV": 15.7, "200 eV": 12.7, "500 eV": 7.64, "1000 eV": 4.68}, "its_peak": {"eV": 78, "Å²": 15.9}, "BEB_rate_coefficient_for_Maxwellian_electrons_m³_per_s": {"kT = 2 eV": {"value": 7e-16, "with_the_methods'_highest_and_lowest_ionisation_energies": [6.7e-16, 7e-16]}, "kT = 3 eV": {"value": 4.5e-15, "with_the_methods'_highest_and_lowest_ionisation_energies": [4.4e-15, 4.5e-15]}, "kT = 5 eV": {"value": 2.5e-14, "with_the_methods'_highest_and_lowest_ionisation_energies": [2.4e-14, 2.5e-14]}, "kT = 10 eV": {"value": 1.1e-13, "with_the_methods'_highest_and_lowest_ionisation_energies": [1.1e-13, 1.1e-13]}}, "on_G₀W₀'s_levels": {"G₀W₀_levels_[binding_eV,kinetic_eV,electrons,make-up]": [[7.6, 61.7, 1, "87% Ru 4d"], [8.0, 56.4, 2, "72% Ru 4d"], [8.1, 61.7, 1, "82% Ru 4d"], [8.2, 55.0, 1, "65% Ru 4d, 25% C 2p"], [8.3, 61.4, 1, "84% Ru 4d"], [8.5, 62.9, 1, "84% Ru 4d"], [9.4, 42.8, 1, "57% C 2p, 35% Ru 4d"], [9.6, 47.3, 1, "47% Ru 4d, 46% C 2p"], [11.3, 33.5, 2, "78% C 2p"], [13.4, 33.6, 3, "62% C 2p, 30% H 1s"], [13.6, 32.4, 1, "55% C 2p, 30% H 1s"], [14.7, 36.0, 2, "61% C 2p, 20% H 1s"], [14.8, 50.7, 1, "31% C 2p, 28% O 2p"], [14.8, 50.7, 5, "51% O 2p, 32% C 2p"], [16.4, 28.8, 2, "61% C 2p, 26% H 1s"], [18.0, 66.8, 2, "46% O 2p, 23% C 2s"], [18.8, 33.6, 2, "35% C 2p, 31% H 1s"], [21.7, 39.0, 2, "48% C 2s, 24% H 1s"], [25.2, 40.8, 2, "65% C 2s"], [33.6, 78.3, 2, "58% O 2s"], [51.6, 60.0, 3, "98% Ru 4p", "DFT's"], [52.5, 59.9, 3, "98% Ru 4p", "DFT's"], [75.5, 37.3, 2, "96% Ru 4s", "DFT's"], [280.3, 435.4, 8, "99% C 1s", "DFT's"], [524.2, 793.7, 2, "100% O 1s", "DFT's"]], "BEB_cross_section_Å²": {"8 eV": 0.0385, "10 eV": 1.04, "12 eV": 2.34, "15 eV": 4.43, "20 eV": 8.33, "30 eV": 13.7, "50 eV": 17.9, "70 eV": 18.8, "100 eV": 18.3, "200 eV": 14.7, "500 eV": 8.73, "1000 eV": 5.32}, "its_peak": {"eV": 74, "Å²": 18.8}, "BEB_rate_coefficient_for_Maxwellian_electrons_m³_per_s": {"kT = 2 eV": 1.2e-15, "kT = 3 eV": 6.9e-15, "kT = 5 eV": 3.4e-14, "kT = 10 eV": 1.5e-13}, "agreement": "Its first level, at 7.55 eV, is within 1% of ωB97M-V's vertical ionisation energy without its spin–orbit shift. Its peak is 18% above that on Hartree–Fock's levels, and its rate at kT = 3 eV is 54% above theirs."}, "in_ωB97M-V": {"dipole_moment_D": 2.07, "mean_polarisability_Å³": 13.2}, "atoms_in_ωB97X-D3(BJ)_Å": "Ru 0.000 0.000 0.000; C 0.469 2.147 -0.372; C 1.607 1.386 -0.074; C 1.889 0.223 -0.854; H 0.174 2.949 0.296; H 0.151 2.258 -1.408; H 2.119 1.528 0.874; H 2.711 -0.417 -0.554; H 1.728 0.269 -1.932; C 0.129 -1.870 0.107; O 0.343 -2.998 0.142", "run_times": ["ωB97X-D3(BJ) relaxations of a neutral species, with its vibrations, and its single points in four functionals and with spin–orbit coupling, and its ions at that structure, its Hartree–Fock orbitals and its dipole in small fields, in PySCF (11 atoms): 1,178 s on 8 vCPUs (AMD EPYC).", "ωB97X-D3(BJ) single points of a neutral and its cation, with the neutral's Hartree–Fock orbitals and G0W0 levels, in PySCF (11 atoms): 89 s on 4 vCPUs (Intel Xeon)."]}